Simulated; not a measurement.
{"formula": "CuHg2AlS4", "space_group": "I-4", "property": "vacancy", "of": {"defect": "Al vacancy", "ends_as": "Cu on Al's site beside a vacancy of Cu", "charge": 0}, "method": {"name": "r²SCAN supercell, relaxed in a fixed cell", "program": "dft", "known_error": "In 25 pure metals the vacancy's energy was 0.3 eV from the measured one on average and up to 1.1 eV off, and five vacancies other than O's in compounds with a gap were 0.2 to 1.1 eV too low; no alloy or metallic compound was checked, and of magnetic compounds only two oxides, whose O vacancies were 0.3 and 0.9 eV too high."}, "notes": ["It is in a supercell of 64 atoms that repeats every 11.3 Å.", "In the compound the chemical potential of Al is at most its element's, and wherever it is lower, the vacancy costs less by as much.", "This functional tends to spread holes that may really be localised, with a distortion and a deep level, and no starting structure was made to localise a single one.", "Only the neutral defect was calculated, though in a crystal with a gap a charged one may cost less.", "The values leave out spin–orbit coupling.", "The remaining notes are on the crystal's structure and ground state.", "r²SCAN puts Cu's and Ag's filled d levels too high, so such a compound's gap is typically 0.6 to 1.1 eV too narrow, and can close."], "caution": "Some of these results are doubtful; see the notes after them.", "values": {"formation_energy_with_its_atom_put_in_its_element_eV": 3.95, "the_same_with_no_atom_moved_eV": 5.5, "element_as": "fcc Al (space group Fm-3m)", "change_of_net_moment_muB": null}, "structure": {"cell": {"a": 5.648, "c": 10.938}, "sites": [["Cu", "2a", 0, 0, 0], ["Hg", "2b", 0, 0, 0.5], ["Hg", "2c", 0, 0.5, 0.25], ["Al", "2d", 0, 0.5, 0.75], ["S", "8g", 0.2057, 0.2531, 0.8745]], "relaxed_in": "r²SCAN", "starting_structure": "a calculated one from the Alexandria database"}, "ground_state": {"method": "r²SCAN", "program": "dft", "energy_above_hull_meV_per_atom": 16, "magnetic_order": "none"}, "notes_on_the_results": {"notes": ["Relaxing moves the nearest atoms: 4 S by 0.01 Å inwards on average. One Cu atom moves into the empty site and leaves its own, so the defect is an antisite beside a vacancy of Cu. The distances that shorten by 0.4 Å or more, to under 3.6 Å, are 1 Cu–S from 5.88 to 2.26 Å and 2 Cu–S from 4.61 to 2.28 Å.", "It has no moment in this cell, where both spins share an odd number of electrons equally, though a lone vacancy would have at least one unpaired. A state with 2.3 μB lies 0.04 eV lower in this cell. It was set aside, since it lies higher once each has its estimated correction for band filling. That estimate is rough for such a vacancy, so its moment is unsure. The crystal's gap in r²SCAN is 0.50 eV, and the vacancy leaves 3.0 holes in the valence band or near it. Electrons or holes crowd the band of so small a cell, and an estimate of that, 0.46 eV, has been taken off the energy. Even so, the vacancy's energy can lie 0.5 eV from a lone one's.", "A learned potential (PET-OMat) gave DFT its first guess. It also pushed the atoms around this vacancy to look for other minima, and the lowest that it reached in that way led DFT to a higher form. Three further starting structures for DFT had a new bond between two of the vacancy's anions, or one anion moved into the empty site. Those gave no clearly lower form. The potential also relaxed nearby atoms of other elements into the empty site. Only its lowest result was a further starting structure for DFT, with one Cu moved in from 3.9 Å away. That led to the lowest form. No run began with a new bond between the anions around the site that the Cu left, which might lower the form with the moved Cu. A form with the site still empty could persist behind a barrier, which wasn't calculated. Such a search can miss a still lower form. Also relaxed: the same site from its first guess, 0.55 eV higher (its largest move is Hg's 0.25 Å); the same site from a pushed guess, 1.34 eV higher (its largest move is S's 0.76 Å and its shortest new contact is S–S at 2.13 Å). Part of that comparison is only on the relaxation's coarser k-points."]}, "run_times": {"this_property": ["The learned potential PET-OMat, relaxations of a supercell with a vacancy (63 atoms, 1 defect position): 28 s on 16 vCPUs (Intel Xeon).", "r²SCAN relaxation in a fixed cell, 8 runs (63 atoms, 2×2×2 k-mesh): from 18 s (5 steps) to 2.4 min (spin-polarised, 5 steps) on 16 vCPUs, summing to 8.8 min.", "r²SCAN single point, 12 runs (63 atoms): from 8 s (2×2×2 k-mesh) to 1.9 min (2×2×2 k-mesh, spin-polarised) on 16 vCPUs, summing to 11 min.", "r²SCAN single point (8 atoms, 4×4×4 k-mesh): 6 s on 4 vCPUs (Intel Xeon 6975P-C).", "r²SCAN relaxation in a fixed cell, 3 runs (2×2×2 k-mesh): from 43 s (63 atoms, 4 steps) to 3.2 min (64 atoms, 8 steps) on 16 vCPUs (Intel Xeon), summing to 6.2 min.", "r²SCAN single point, 5 runs (63 atoms): from 2.4 min (2×2×2 k-mesh, spin-polarised) to 16 min (32 k-points) on 4 vCPUs (Intel Xeon), summing to 33 min.", "Together these used 9.3 vCPU-hours.", "Its runs, timed or not, include those on the perfect crystal, but not any shared ones behind its element's energy.", "Besides those, the learned potential PET-OMat, relaxations with an atom of another element moved into the empty site: 7 min on 16 vCPUs (AMD EPYC), for 64 vacancies at once."]}}